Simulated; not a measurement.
{"material": "amorphous W₅₈Ta₃₇Y₅", "nominal_atomic_percent": {"Ta": 37.0, "W": 58.0, "Y": 5.0}, "how_its_cells_were_made": "The learned potential PET-MAD-S 1.6 cooled 6 melts of about 100 atoms (starting temperature 3000 to 3500 K) at 25 to 210 K/ps, with its pressure corrected to DFT's, to 45% of their starting temperature, and then to 300 K in a few ps. VASP, in r²SCAN at one k-point, without spin, then relaxed each glass's atoms and volume at 0 K. So fast a quench leaves more disorder than a real glass has, and the composition may really crystallise or unmix.", "cell": "Number 4 of 6. One cell's values scatter about the glass's.", "atoms_in_the_cell": {"Ta": 37, "W": 58, "Y": 5}, "structure": {"method": "A learned potential's quench, relaxed in r²SCAN by VASP.", "cubic_cell_side_angstrom": 12.148, "positions_angstrom": {"Ta": [[0.67, 4.14, 0.17], [8.02, 2.62, 5.39], [6.37, 4.23, 7.58], [10.82, 6.71, 2.65], [5.28, 7.52, 7.63], [3.73, 5.5, 9.07], [11.89, 5.79, 5.43], [2.6, 3.59, 2.64], [9.94, 9.02, 8.39], [10.17, 11.99, 1.02], [2.78, 8.48, 5.81], [8.62, 1.98, 8.1], [3.43, 0.86, 5.61], [4.42, 5.4, 5.82], [5.41, 10.78, 6.83], [7.06, 8.0, 12.13], [9.46, 4.69, 6.96], [4.55, 0.4, 11.62], [7.65, 8.89, 6.4], [4.53, 2.88, 9.96], [11.21, 6.55, 8.3], [6.72, 12.13, 9.51], [0.34, 1.69, 1.85], [9.85, 8.69, 0.56], [2.29, 8.22, 8.71], [0.87, 1.44, 4.41], [11.38, 11.07, 10.66], [3.82, 7.8, 0.61], [0.21, 8.6, 4.16], [3.48, 3.25, 7.37], [5.41, 7.8, 4.74], [10.16, 10.17, 5.76], [6.67, 4.83, 3.42], [4.28, 10.53, 4.2], [3.52, 4.82, 12.06], [9.45, 4.72, 4.01], [1.43, 6.27, 1.78]], "W": [[5.63, 8.76, 2.23], [7.32, 6.05, 5.69], [11.36, 1.45, 8.73], [10.51, 0.59, 6.05], [1.85, 10.99, 3.34], [1.08, 5.4, 9.78], [4.34, 10.39, 9.38], [2.35, 6.1, 4.28], [7.88, 10.21, 1.48], [7.07, 10.13, 4.14], [8.68, 12.09, 3.69], [3.5, 0.91, 2.51], [4.26, 5.81, 2.61], [6.11, 5.41, 0.92], [3.87, 0.74, 8.53], [1.73, 0.2, 9.9], [1.8, 3.74, 5.41], [2.46, 9.97, 11.04], [4.98, 3.02, 4.69], [5.68, 10.23, 11.76], [7.0, 9.04, 9.21], [5.1, 2.79, 1.48], [11.32, 6.49, 11.97], [7.51, 2.16, 2.73], [8.69, 6.0, 0.6], [1.91, 6.04, 7.13], [1.49, 11.89, 0.47], [0.76, 11.05, 5.65], [1.75, 2.85, 9.81], [7.47, 0.5, 0.34], [0.19, 8.62, 6.91], [1.27, 1.3, 7.17], [6.01, 0.63, 4.52], [8.56, 10.42, 10.94], [11.9, 1.63, 11.42], [2.69, 10.74, 7.35], [2.59, 2.13, 0.11], [10.27, 1.95, 3.55], [11.42, 11.45, 3.41], [9.83, 9.36, 3.19], [11.13, 3.04, 5.82], [9.18, 7.43, 10.42], [9.35, 1.06, 10.69], [8.02, 7.39, 2.95], [5.87, 1.6, 7.11], [2.89, 8.35, 3.08], [4.59, 7.91, 10.23], [8.22, 6.77, 8.06], [12.02, 8.43, 10.13], [12.1, 4.07, 3.22], [1.88, 7.13, 11.28], [9.82, 7.38, 5.62], [7.82, 11.93, 6.4], [0.34, 3.99, 7.76], [5.85, 11.75, 2.11], [3.56, 10.45, 1.36], [12.06, 11.02, 8.1], [9.34, 11.51, 8.47]], "Y": [[10.22, 4.2, 10.05], [0.51, 9.21, 1.13], [9.76, 3.26, 0.97], [6.55, 5.77, 10.22], [7.09, 2.92, 11.05]]}}, "density": {"method": "The volume that VASP's r²SCAN gave after the learned potential's quench.", "known_error": "Against 31 measured amorphous metals it was 3% high on average, and its root-mean-square error in a change was 9%.", "g_per_cm3": 16.5}, "resistivity": {"method": "Calculated by the Kubo–Greenwood formula, in r²SCAN without spin, by our plane-wave PAW DFT code, at 500 eV on a shifted 3×3×3 mesh. The formula's delta function is broadened to a half-width of 0.1 eV at 1/e of its height. The conductivity is averaged over the axes. The structure is VASP's relaxed one, with no thermal motion, so the temperature enters only by the Fermi function. Spin–orbit coupling, localisation beyond the cell, and a real sample's impurities, voids and surfaces are left out.", "known_error": "It narrowly missed our bar on 93 measured amorphous metals with under 40% of Mn, Fe and Co. It was about 10% low on average, and the root-mean-square error of the logarithm was 26% (32% among films), against 53% for one constant. By a split made afterwards, the 71 that are based on transition metals give 21% against 28%, with 83% of clearly different pairs in the right order, where our bar is 85%. All ten that measure over 300 µΩ cm came out at 0.4 to 0.7 of that. Only one of the 93 held nitrogen, and none was a boride or phosphide of an early transition metal.", "cautions": ["Some of these results are doubtful; see the notes after them."], "at_300_k_microohm_cm": 155.0, "at_other_broadenings_microohm_cm": {"0.05 eV": 174.0, "0.2 eV": 148.0, "0.4 eV": 142.0}, "notes_on_the_results": {"cautions": ["In this cell, the program found no broadening at which the conductivity is level at 300 K.", "Among the checked alloys that were calculated at 100 to 200 µΩ cm, one constant did as well as this method (22%), so a small difference from another such alloy may not be real."]}}, "density_of_states": {"method": "Our sums over the same levels, in r²SCAN without spin, by our plane-wave PAW DFT code, each broadened by exp(−x²/s²) with s = 0.15 eV, and counting both spins.", "known_error": "It wasn't checked against measurements. A measured Sommerfeld coefficient is larger than the bare one, by the electrons' coupling to vibrations and spins.", "at_the_fermi_level_per_ev_and_atom": 0.76}, "run_times": ["r²SCAN ground state and Kubo–Greenwood sums in our DFT code (100 atoms): 413 s on 16 vCPUs (AMD EPYC)."]}